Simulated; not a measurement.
{"formula": "MgMnSe2", "space_group": "Pna2_1", "property": "band gap", "method": {"name": "HSE06, without phonons or spin–orbit coupling", "program": "dft", "known_error": "In our tests on eight chalcogenides of divalent manganese, HSE06 missed the measured gap by 0.3 eV on average, and was about 1 eV too narrow in the one oxide."}, "notes": ["Excitations within a partly filled d shell can absorb light far below this gap.", "Coordinates of k are in the reciprocal axes of the conventional cell.", "The remaining notes are on the crystal's structure and ground state.", "r²SCAN+rVV10 can choose the wrong magnetic order, or give one to a crystal that really has none."], "values": {"band_gap_eV": 3.53, "gap_type": "direct", "valence_top_at": "Γ", "conduction_bottom_at": "Γ", "least_direct_gap_eV": 3.53}, "structure": {"cell": {"a": 7.206, "b": 8.333, "c": 6.767}, "sites": [["Mg", "4a", 0.0847, 0.1244, 0], ["Mn", "4a", 0.082, 0.6255, -0.001], ["Se", "4a", 0.0801, 0.6227, 0.6258], ["Se", "4a", 0.0864, 0.1274, 0.6199]], "relaxed_in": "r²SCAN+rVV10", "starting_structure": "a guess, made by putting other elements into another crystal's structure, and relaxing or resizing it with learned potentials"}, "ground_state": {"method": "r²SCAN+rVV10", "program": "dft", "energy_above_hull_meV_per_atom": 28, "band_gap_eV": 2.91, "magnetic_order": "antiferromagnetic"}, "notes_on_the_results": {"notes": ["The valence bands are as high at the zone-boundary point k = (0.5, 0, 0), to within 0.01 eV."]}, "run_times": {"this_property": ["HSE06 single point with band energies (16 atoms, 3×3×3 k-mesh, bands at 8 k-points, spin-polarised): 87 s on 16 vCPUs (Intel Xeon)."]}}